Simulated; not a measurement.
{"formula": "MgSiO3", "space_group": "Pbcn", "property": "effective masses", "method": {"name": "r²SCAN without spin–orbit coupling or phonons, as the bare bands' conductivity masses, averaged over each edge's carriers at 300 K", "program": "The DFT code and BoltzTraP2 26.3.1", "known_error": "We have no test on bands as narrow as its holes', whose masses depend strongly on the functional, and whose real carriers often hop as small polarons, while in our tests the electrons' masses of 12 semiconductors were 8% off HSE06's."}, "notes": ["A carrier's mass is the harmonic mean over directions.", "The distance to the next band is the least at one k-point, among the states within 0.1 eV of the edge.", "The remaining notes are on the crystal's structure and ground state.", "A real form can lie above another if it is made at high pressure or temperature. DFT can also misrank two forms, as r²SCAN puts rutile above anatase, and hcp Co above bcc.", "The gap in r²SCAN is typically 20 to 30% too narrow, by our tests."], "values": {"electron_mass_mₑ": 0.45, "electron_masses_by_direction_mₑ": {"along c": 0.44, "along b": 0.45, "along a": 0.46}, "electron_density_of_states_mass_mₑ": 0.44, "effective_density_of_conduction_states_at_300_K_per_cm3": 7.4e+18, "conduction_bottom_at": "Γ", "distance_to_the_next_conduction_band_eV": 1.78, "hole_mass_mₑ": 4.6, "hole_masses_by_direction_mₑ": {"along c": 2.1, "along a": 8.3, "along b": 20}, "hole_density_of_states_mass_mₑ": 5.9, "effective_density_of_valence_states_at_300_K_per_cm3": 3.6e+20, "valence_top_at": "Γ", "distance_to_the_next_valence_band_eV": 0.0}, "structure": {"cell": {"a": 9.263, "b": 8.725, "c": 5.318}, "sites": [["Mg", "4c", 0, 0.0962, 0.25], ["Mg", "4c", 0, 0.7371, 0.25], ["Si", "8d", 0.2078, 0.4088, 0.0663], ["O", "8d", 0.1181, 0.0939, 0.5783], ["O", "8d", 0.123, 0.2502, 0.0696], ["O", "8d", 0.1505, 0.4753, 0.79]], "relaxed_in": "r²SCAN", "starting_structure": "a calculated one from the Materials Project"}, "ground_state": {"method": "r²SCAN", "program": "dft", "energy_above_hull_meV_per_atom": 6, "magnetic_order": "none"}, "notes_on_the_results": {"notes": ["The remaining notes are on the crystal's structure and ground state.", "The crystal's relaxation began in space group Pna2_1 with 40 atoms in the primitive cell, and ended within 0.03 Å of the higher symmetry of space group Pbcn.", "The crystal lies 6 meV per atom above another structure of this formula, a measured one (COD 1548551) in space group P2_1/c."]}, "run_times": {"this_property": ["r²SCAN single point with band energies, 5 runs (40 atoms, 24 k-points): from 19 s (bands at 35 k-points) to 2.5 min (bands at 320 k-points) on 16 vCPUs (AMD EPYC), summing to 6.5 min.", "BoltzTraP2, band interpolation and Boltzmann transport (40 atoms, 7 bands, 236 irreducible k-points): 3 s on 4 vCPUs (AMD EPYC).", "Together these used 1.7 vCPU-hours."]}}